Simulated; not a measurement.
{"formula": "Ir2CuGa", "space_group": "Fm-3m", "property": "orbital make-up of the electronic states", "method": {"name": "r²SCAN, with Löwdin's projections of the states", "program": "our DFT code", "known_error": "In our tests on 61 crystals, our DFT code and VASP agreed within 0.05 eV on a centre and 1 point on a share nine times in ten, but another choice of orbitals often changes a share by 10 to 60% of itself, and typically moves a centre by 0.1 eV, or by 0.3 for an early metal's d and 0.7 for a metal's p."}, "notes": ["Our DFT code projects the states on free atoms' orbitals, made orthogonal by Löwdin's method, and our own script averages over energy, so counts and shares are approximate.", "A shell's centre is the mean energy of the middle 80% of its filled states, over all its element's atoms, and its marks are the means around their 10% and 90% points. Its count includes its share of the bonds, so a formally empty shell has one too.", "Energies are from the Fermi level, and states are counted down to −12 eV, or −17 for Ga 4s and Ga 4p. A shell may have gaps between its marks, so its centre is a mean and needn't be a level. Weight in a distant band can pull a mark far out, and the centre too.", "Densities of states are of both spins, and are converged to about 5%, except beside narrow peaks and in dips. Those at the Fermi level are averaged over about 0.1 eV, so beside a steep edge they take in its tail.", "The rest of the states lies in shells that aren't named, such as most elements' outer s, or in no orbital, as between the atoms. Most metals' empty p shells aren't projected on, so their neighbours' counts and shares take in part of that weight.", "These states are calculated without spin–orbit coupling, which would split Ir 5d."], "structure": {"cell": {"a": 5.973}, "sites": [["Ir", "8c", 0.25, 0.25, 0.25], ["Cu", "4a", 0, 0, 0], ["Ga", "4b", 0.5, 0.5, 0.5]], "relaxed_in": "r²SCAN", "starting_structure": "a calculated one from the Alexandria database"}, "values": {"filled_shells": {"Ir 5d": {"electrons_per_atom": 8.1, "centre_eV": -2.74, "lower_mark_eV": -5.4, "upper_mark_eV": -0.4}, "Cu 3d": {"electrons_per_atom": 9.6, "centre_eV": -2.73, "lower_mark_eV": -4.5, "upper_mark_eV": -1.0}, "Ga 4s": {"electrons_per_atom": 1.2, "centre_eV": -7.68, "lower_mark_eV": -9.8, "upper_mark_eV": -2.5}, "Ga 4p": {"electrons_per_atom": 2.4, "centre_eV": -4.49, "lower_mark_eV": -7.3, "upper_mark_eV": -1.4}}, "states_at_the_fermi_level_per_eV_per_atom": 0.9, "mean_states_per_eV_per_atom_in_ranges_from_the_fermi_level": {"−1.5 to 0 eV": 1.07, "−0.3 to 0 eV": 1.32, "0 to 0.3 eV": 0.52, "0 to 1.5 eV": 0.28}, "shares_at_the_fermi_level_percent": {"Ir 5d": 70, "Cu 3d": 21, "Ga 4p": 3, "Ga 4s": 1, "the rest": 4}, "states_at_the_fermi_level_per_eV_per_atom_of_its_element": {"Ir 5d": 1.27, "Cu 3d": 0.77, "Ga 4s": 0.023, "Ga 4p": 0.12}}, "ground_state": {"method": "r²SCAN", "program": "our DFT code", "energy_above_hull_meV_per_atom": 75, "magnetic_order": "none"}, "notes_on_the_results": {"notes": ["Within 1.5 eV of the Fermi level the density of states, per eV and atom and averaged over about 0.1 eV, is highest (1.47) at −1.35 eV. Within 1.5 eV of the Fermi level it is lowest (0.13) at +1.25 eV."]}, "run_times": {"this_property": ["Our DFT code, r²SCAN single point with density of states (4 atoms, 10×10×10 k-mesh, 19×19×19 k-mesh for the density of states): 13 s on 4 vCPUs (AMD EPYC)."]}}